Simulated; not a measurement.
{"formula": "Cu2HgGeS4", "space_group": "I-42m", "property": "surface energy and band edges", "of": {"face": "(1 0 1)", "terminations": ["half a plane of Hg, with S at 0.68 Å beneath it as cut", "half a plane of Hg, with S at 0.68 Å beneath it as cut"]}, "method": {"name": "r²SCAN on a slab, with HSE06 for the band edges that are marked so", "program": "dft", "known_error": "In our tests on ten faces, ionisation energies were on average 0.4 eV off in HSE06 and 0.8 in r²SCAN, and up to 1.1 and 1.7 too low (MgO), and seven faces' affinities 0.3 and 0.4 eV off on average, and up to 0.9 and 1.2; the surface energy is untested."}, "notes": ["The cut leaves half of one plane on each side, and a face that ends in a whole plane can have very different values.", "The cut breaks 6.1 Cu–S (2.30 Å) and 6.1 Hg–S (2.57 Å) bonds per nm², for the two new faces together.", "The slab's two sides end in the same planes, but their atoms may lie differently, so its energy and stress are their means, and any pair of numbers has one for each.", "The slab is bare and stoichiometric. A learned potential (PET-OMat) chose its cut and starting positions, from which r²SCAN relaxed it, with its middle held. A reconstruction may have been missed.", "The remaining notes are on the crystal's structure and ground state.", "The ground state's two gaps alone don't show whether spin–orbit coupling has inverted the bands.", "r²SCAN puts Cu's and Ag's filled d levels too high, so such a compound's gap is typically 0.6 to 1.1 eV too narrow, and can close."], "caution": "Some of these results are doubtful; see the notes after them.", "structure": {"cell": {"a": 5.507, "c": 10.494}, "sites": [["Cu", "4d", 0, 0.5, 0.25], ["Hg", "2a", 0, 0, 0], ["Ge", "2b", 0, 0, 0.5], ["S", "8i", 0.2251, 0.2251, 0.365]], "relaxed_in": "r²SCAN", "starting_structure": "a measured one from the Crystallography Open Database", "slab": {"atoms": 80, "thickness_A": 24.4, "surface_cell": {"a": 6.53, "b": 10.17, "gamma": 100.7}}}, "values": {"mean_surface_energy_J_per_m2": 0.45, "ionisation_energy_eV": [4.96, 4.97], "electron_affinity_eV": [4.65, 4.66], "ionisation_energy_hse06_eV": [5.49, 5.5], "electron_affinity_hse06_eV": [4.41, 4.41], "mean_tensile_surface_stress_averaged_over_directions_N_per_m": -0.3, "outer_atoms_move_out_from_slab_middle_A": [{"Hg": -0.94}, {"Hg": -0.92}]}, "ground_state": {"method": "r²SCAN", "program": "dft", "energy_above_hull_meV_per_atom": 0, "magnetic_order": "none"}, "notes_on_the_results": {"notes": ["Relaxing moves Hg atoms by up to 1.0 Å, so the values are of a face that has rearranged, and may no longer end as it was cut.", "The values leave out spin–orbit coupling, which takes the crystal's gap from 0.31 to 0.28 eV, and can move both band edges. If it inverts the bands, the real face may have states that cross the gap.", "Another cut of this face gives 0.49 J/m²."]}, "run_times": {"this_property": ["The learned potential PET-OMat, first guess at the structure, which DFT may not use (8 atoms): 12 s on 4 vCPUs (Intel Xeon).", "The learned potential PET-OMat, screening and relaxations of candidate slabs, 3 runs (at most 128 atoms): from 45 s (1 face) to 4.5 min (12 faces) on 16 vCPUs (Intel Xeon), summing to 6.2 min.", "r²SCAN relaxation in a fixed cell, 8 runs (cell with vacuum): from 59 s (24 atoms, 16 k-points, 4 steps) to 29 min (80 atoms, 12 k-points, 4 steps) on 16 vCPUs, summing to 71 min.", "r²SCAN single point, 10 runs: from 16 s (8 atoms, 252 k-points) to 3.0 min (24 atoms, 36 k-points, cell with vacuum) on 4 vCPUs, summing to 12 min.", "r²SCAN single point, 15 runs: from 26 s (24 atoms, 25 k-points, cell with vacuum) to 9.7 min (80 atoms, 15 k-points, cell with vacuum) on 16 vCPUs, summing to 53 min.", "r²SCAN single point (80 atoms, 54 k-points, cell with vacuum): 9.7 min on 32 vCPUs (AMD EPYC).", "r²SCAN single point with band energies, 4 runs (cell with vacuum): from 3.1 min (32 atoms, 36 k-points, bands at 28 k-points) to 25 min (80 atoms, 18 k-points, bands at 18 k-points) on 16 vCPUs (AMD EPYC), summing to 41 min.", "r²SCAN single point with band energies, 2 runs (8 atoms, bands at 1 k-point): 7 s (5×5×5 k-mesh) and 7 s (147 k-points) on 4 vCPUs (AMD EPYC).", "HSE06 single point with band energies (8 atoms, 5×5×5 k-mesh, bands at 2 k-points): 42 s on 16 vCPUs (Intel Xeon).", "HSE06 single point, 4 runs (cell with vacuum): from 5.2 min (24 atoms, 9 k-points) to 2.0 h (48 atoms, 6 k-points) on 16 vCPUs (AMD EPYC), summing to 3.0 h.", "Together these used 101 vCPU-hours.", "These runs were for 6 cuts of its faces together."]}}